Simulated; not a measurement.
{"formula": "CaPbGa4O8", "space_group": "Imm2", "property": "refractive index and optical absorption", "method": {"name": "r²SCAN with spin–orbit coupling, by independent particles, with the shift that would give HSE06's gap without the coupling, and without excitons, local fields or phonons", "program": "dft", "known_error": "In our tests it missed 15 measured gaps of compounds of Tl, Pb or Bi by 0.4 eV on average, mostly too low, and eight refractive indices were 4% too high."}, "notes": ["Each transition is smeared by 0.1 eV, which limits how well an onset is placed.", "The remaining notes are on the crystal's structure and ground state.", "The gap in r²SCAN is typically 20 to 30% too narrow, by our tests.", "With spin–orbit coupling a gap in r²SCAN is usually too narrow, so it needn't be nearer the real one than the gap without."], "structure": {"cell": {"a": 8.076, "b": 9.166, "c": 5.16}, "sites": [["Ca", "2a", 0, 0, 0], ["Pb", "2b", 0, 0.5, 0.4796], ["Ga", "8e", 0.2121, 0.1674, 0.472], ["O", "4c", 0.3109, 0, 0.341], ["O", "4d", 0, 0.1688, 0.3453], ["O", "8e", 0.2054, 0.1639, 0.8281]], "relaxed_in": "r²SCAN", "starting_structure": "a calculated one, made by putting other elements into a structure from the Materials Project or the Crystallography Open Database and relaxing it with the learned potential PET-OMat"}, "values": {"refractive_index_at_long_wavelengths": 1.92, "electronic_permittivity": 3.69, "refractive_index_at_589_nm": 1.97, "refractive_index_at_589_nm_by_polarisation": {"along a": 1.97, "along b": 1.99, "along c": 1.96}, "birefringence_at_long_wavelengths": 0.021, "birefringence_at_589_nm": 0.032, "abbe_number": 24, "onset_of_direct_absorption_at_1_per_μm_eV": 4.46, "onset_above_band_gap_eV": 0.04, "onset_of_direct_absorption_at_10_per_μm_eV": 4.57, "direct_absorption_at_589_nm_per_μm": 0, "efficiency_of_an_ideal_solar_cell_0.5_μm_thick_by_direct_absorption_percent": 0.0}, "ground_state": {"method": "r²SCAN", "program": "dft", "energy_above_hull_meV_per_atom": 19, "magnetic_order": "none"}, "notes_on_the_results": {"notes": ["Every transition is moved up by 0.87 eV, which without the coupling would make the least direct gap 4.80 eV, as in HSE06. The coupling narrows r²SCAN's least direct gap by 0.33 eV, to 3.59 eV, which the shift makes 4.46 eV. It narrows r²SCAN's band gap by 0.38 eV, and the same change turns the 4.80 eV in HSE06 into 4.42 eV.", "The polarisations' onsets lie close together: their spread, from where one reaches 1 per μm to where all do, is 0.01 eV.", "Up to 11 eV, the mean ε₂, smoothed by 0.1 eV, has peaks of 4.0 at 4.9 eV and 3.3 at 6.1 eV.", "Without the coupling, by the same functional and shift, absorption would reach 1 per μm at 4.80 eV, which is at its band gap of 4.80 eV; the spread between polarisations would be 0.16 eV; the index at 589 nm would be 1.95; the Abbe number would be 27.9; a film's efficiency would be 0.0%."]}, "run_times": {"this_property": ["r²SCAN single point (14 atoms, 45 k-points): 14 s on 4 vCPUs (Intel Xeon).", "HSE06 single point with band energies (14 atoms, 32 k-points, bands at 1 k-point): 23 s on 16 vCPUs (Intel Xeon).", "r²SCAN+SOC single point with band energies (14 atoms, 45 k-points, with a search for the band edges over many further k-points): 26 s on 16 vCPUs (Intel Xeon).", "r²SCAN+SOC single point with independent-particle optics (14 atoms, 75 k-points, 4,800-point k-mesh for the optics, 218 bands): 23 min on 16 vCPUs (Intel Xeon).", "r²SCAN single point with independent-particle optics (14 atoms, 75 k-points, 4,800-point k-mesh for the optics, 109 bands): 3.0 min on 16 vCPUs (Intel Xeon).", "r²SCAN single point with independent-particle optics (14 atoms, 96 k-points, 48-point k-mesh for the optics, 109 bands, k·p interpolation between the k-points): 63 s on 4 vCPUs (Intel Xeon).", "Together these used 7.3 vCPU-hours."]}}